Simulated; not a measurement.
{"material": "amorphous Ca₀.₈La₀.₂O₁.₁ on Si", "family": "amorphous insulators on silicon, germanium and other cubic channels", "design": {"channel": "Si", "host": "Ca", "guest": "La", "share": 0.2, "nitrogen": 0}, "what": "one periodic stack of amorphous Ca₀.₈La₀.₂O₁.₁ and Si(001), with two interfaces", "formula": "Ca48La12O82Si88", "method": "A stack is periodic, with two abrupt interfaces on Si(001), and has no native oxide, interlayer, hydrogen or fixed charge. The insulator has just enough extra anions to take the electrons of the faces' cut bonds. The insulator was melted and quenched between the faces by the learned potential PET-MAD, with every mass set to 25 u, under restraints that keep the channel whole, its back bonds free of anions, the anions apart and the film unpolarised. Then r²SCAN relaxed it for up to about eight steps at one k-point, with the channel's inner planes held, and lined up the two sides by the potentials at their atoms. The insulator's edges are medians over 6 cells of the glass alone, which PET-MAD quenched and r²SCAN relaxed. They are from PBE0 with 1/ε∞ of exact exchange, in one snapshot of PET-MAD's zero-point and 300 K vibrations. The channel's edges are HSE06's at r²SCAN's lattice, with the valence edge raised as spin–orbit coupling raises r²SCAN's. The code is our DFT code, but for the channel's lattice and spin–orbit shift and the glass's ε∞, which are VASP's.", "check_against_measurements": {"summary": "This method failed its check, against internal photoemission from one group on 12 channels and photoemission from seven groups on silicon. Between channels, a change in the insulator's conduction edge over the channel's valence edge was 0.68 eV off (root mean square), where 0.5 was allowed and predicting no change gives 0.70. A change of insulator was 0.69 eV off for electrons, against 0.64, and 0.87 for holes, against 0.92. Without silica, both were about twice as far off as predicting no change. Against internal photoemission, the conduction edges of insulators other than silica lay 0.5 eV too low on silicon, on average, and 0.5 eV too high on germanium. Barriers for holes were 0.7 eV too high on average, and Al₂O₃'s and HfO₂'s on silicon 0.9 to 2.3 eV too high. Nine of the alloy channels weren't compared, SiGe among them. The channel's gap, which the barrier for electrons subtracts, is unchecked, as are the density, the permittivity and the bonds.", "properties": {}}, "caveats": ["The potential feels no long-range field, and it sets where the ions near the interface end up, and so the interface's dipole. Melting eight pairs again in r²SCAN moved their mean barriers by up to 0.7 eV, and the standard errors leave that out.", "A stack has a gap if r²SCAN gives it over 0.3 eV at its one k-point. The others are averaged in, and the mean is unsound if they are the majority.", "By our own rule, a cell is partly crystallised if its cations' strongest Bragg peak is over half a perfect crystal's. Glassy ones have 0.15 to 0.4 of it, and some lie between.", "The hybrid's gaps of these glasses can miss those of real films by about 2 eV either way. Silica's is 9.9 eV against a measured 8.9 (Afanas'ev and Stesmans, 2000)."], "this_stack": {"electron_barrier_ev": 1.008, "hole_barrier_ev": 2.552, "r2scan_gap_at_one_k_point_ev": 1.177}, "mean_of_all_stacks": {"electron_barrier_ev": 1.241, "hole_barrier_ev": 2.318, "percent_with_a_gap": 90.0}, "partly_crystallised": false, "strongest_bragg_peak_of_the_cations": 0.316, "mean_atom_of_the_channel_faces": {"bonds_to_insulator_anions": 2.0, "bonds_to_insulator_cations": 0.0, "bonds_along_the_face": 0.0, "share_with_under_four_bonds": 0.0}, "largest_force_left_ev_angstrom": 0.036, "quench_ps": 14.1, "structure_from_learned_potential": {"lattice_angstrom": [[10.88, 0.0, 0.0], [0.0, 10.88, 0.0], [0.0, 0.0, 35.75]], "sites_fractional": [["Si", 0.9827, 0.9867, 0.3794], ["Si", 0.2795, 0.2757, 0.3827], ["Si", 0.9889, 0.4751, 0.3789], ["Si", 0.278, 0.7674, 0.3862], ["Si", 0.4986, 0.976, 0.3833], ["Si", 0.7605, 0.2771, 0.3785], ["Si", 0.4897, 0.4878, 0.3801], ["Si", 0.7891, 0.769, 0.3849], ["Si", 0.132, 0.3696, 0.3422], ["Si", 0.3828, 0.1217, 0.3459], ["Si", 0.1309, 0.8732, 0.3458], ["Si", 0.3769, 0.6295, 0.3442], ["Si", 0.6269, 0.3841, 0.3398], ["Si", 0.868, 0.1242, 0.3429], ["Si", 0.6371, 0.8678, 0.3454], ["Si", 0.8859, 0.6284, 0.3438], ["Si", 0.0001, 0.2468, 0.3049], ["Si", 0.2517, 0.0024, 0.3064], ["Si", 0.0076, 0.7523, 0.3051], ["Si", 0.2517, 0.5035, 0.3051], ["Si", 0.5009, 0.2492, 0.305], ["Si", 0.7469, 0.9991, 0.3046], ["Si", 0.5046, 0.7504, 0.3057], ["Si", 0.7554, 0.5086, 0.3041], ["Si", 0.125, 0.125, 0.2663], ["Si", 0.375, 0.375, 0.2663], ["Si", 0.125, 0.625, 0.2663], ["Si", 0.375, 0.875, 0.2663], ["Si", 0.625, 0.125, 0.2663], ["Si", 0.875, 0.375, 0.2663], ["Si", 0.625, 0.625, 0.2663], ["Si", 0.875, 0.875, 0.2663], ["Si", 0.0, 0.0, 0.2282], ["Si", 0.25, 0.25, 0.2282], ["Si", 0.0, 0.5, 0.2282], ["Si", 0.25, 0.75, 0.2282], ["Si", 0.5, 0.0, 0.2282], ["Si", 0.75, 0.25, 0.2282], ["Si", 0.5, 0.5, 0.2282], ["Si", 0.75, 0.75, 0.2282], ["Si", 0.125, 0.375, 0.1902], ["Si", 0.375, 0.125, 0.1902], ["Si", 0.125, 0.875, 0.1902], ["Si", 0.375, 0.625, 0.1902], ["Si", 0.625, 0.375, 0.1902], ["Si", 0.875, 0.125, 0.1902], ["Si", 0.625, 0.875, 0.1902], ["Si", 0.875, 0.625, 0.1902], ["Si", 0.0, 0.25, 0.1522], ["Si", 0.25, 0.0, 0.1522], ["Si", 0.0, 0.75, 0.1522], ["Si", 0.25, 0.5, 0.1522], ["Si", 0.5, 0.25, 0.1522], ["Si", 0.75, 0.0, 0.1522], ["Si", 0.5, 0.75, 0.1522], ["Si", 0.75, 0.5, 0.1522], ["Si", 0.125, 0.125, 0.1141], ["Si", 0.375, 0.375, 0.1141], ["Si", 0.125, 0.625, 0.1141], ["Si", 0.375, 0.875, 0.1141], ["Si", 0.625, 0.125, 0.1141], ["Si", 0.875, 0.375, 0.1141], ["Si", 0.625, 0.625, 0.1141], ["Si", 0.875, 0.875, 0.1141], ["Si", 0.0008, 0.0002, 0.0765], ["Si", 0.2473, 0.2506, 0.0746], ["Si", 0.9997, 0.4992, 0.0744], ["Si", 0.25, 0.7506, 0.0748], ["Si", 0.4947, 0.004, 0.0752], ["Si", 0.7459, 0.254, 0.0749], ["Si", 0.5024, 0.4974, 0.0765], ["Si", 0.7521, 0.7476, 0.0771], ["Si", 0.1197, 0.3719, 0.0345], ["Si", 0.3688, 0.1261, 0.0345], ["Si", 0.1271, 0.8806, 0.0366], ["Si", 0.38, 0.6219, 0.039], ["Si", 0.6197, 0.376, 0.0347], ["Si", 0.8708, 0.1232, 0.0394], ["Si", 0.6233, 0.8722, 0.0415], ["Si", 0.8721, 0.6241, 0.0365], ["Si", 1.0, 0.2243, 0.9973], ["Si", 0.2214, 0.0245, 0.9946], ["Si", 0.9797, 0.7763, 0.0014], ["Si", 0.2757, 0.4811, 0.0007], ["Si", 0.4762, 0.2672, 0.9957], ["Si", 0.7598, 0.9789, 0.0039], ["Si", 0.5204, 0.7361, 0.0025], ["Si", 0.7219, 0.525, 0.9969], ["La", 0.8683, 0.904, 0.9186], ["La", 0.4226, 0.9201, 0.767], ["O", 0.1214, 0.5941, 0.691], ["La", 0.9374, 0.6428, 0.7288], ["Ca", 0.1132, 0.379, 0.7078], ["O", 0.0421, 0.0643, 0.4133], ["O", 0.2535, 0.9213, 0.7248], ["Ca", 0.4477, 0.6918, 0.4608], ["O", 0.0674, 0.7254, 0.774], ["O", 0.7027, 0.3207, 0.6399], ["O", 0.2465, 0.7066, 0.4263], ["O", 0.4249, 0.5755, 0.9012], ["Ca", 0.2257, 0.7214, 0.5958], ["O", 0.3356, 0.7616, 0.65], ["O", 0.1582, 0.0336, 0.4918], ["Ca", 0.9355, 0.1013, 0.6935], ["Ca", 0.6994, 0.5202, 0.6202], ["Ca", 0.8836, 0.3676, 0.5192], ["Ca", 0.4019, 0.6941, 0.8519], ["O", 0.3075, 0.2073, 0.8803], ["O", 0.9427, 0.879, 0.7085], ["Ca", 0.1483, 0.2057, 0.5267], ["Ca", 0.8855, 0.27, 0.6114], ["O", 0.5939, 0.7127, 0.5074], ["O", 0.3859, 0.8749, 0.396], ["O", 0.9223, 0.4266, 0.7342], ["Ca", 0.5371, 0.747, 0.6726], ["O", 0.539, 0.5285, 0.4214], ["Ca", 0.3167, 0.7146, 0.9331], ["Ca", 0.4919, 0.3439, 0.6373], ["La", 0.1519, 0.5549, 0.4738], ["Ca", 0.5673, 0.6216, 0.7573], ["O", 0.7366, 0.4468, 0.8605], ["Ca", 0.3877, 0.9647, 0.6234], ["O", 0.9842, 0.5034, 0.815], ["O", 0.2024, 0.0552, 0.645], ["O", 0.2288, 0.5508, 0.9633], ["Ca", 0.625, 0.9366, 0.8572], ["O", 0.4031, 0.6767, 0.79], ["O", 0.5445, 0.0308, 0.4227], ["O", 0.3703, 0.3726, 0.9832], ["Ca", 0.1603, 0.8158, 0.6797], ["Ca", 0.9499, 0.6689, 0.549], ["Ca", 0.8911, 0.0874, 0.8372], ["Ca", 0.6689, 0.0883, 0.6494], ["Ca", 0.7495, 0.8657, 0.7632], ["Ca", 0.6611, 0.1556, 0.4697], ["O", 0.188, 0.7194, 0.8518], ["O", 0.9122, 0.859, 0.5159], ["La", 0.5021, 0.2172, 0.5521], ["O", 0.623, 0.636, 0.9864], ["Ca", 0.0511, 0.0014, 0.6063], ["O", 0.0342, 0.9786, 0.8868], ["Ca", 0.4495, 0.3661, 0.4591], ["Ca", 0.2624, 0.2035, 0.8157], ["O", 0.0636, 0.2151, 0.8405], ["Ca", 0.7042, 0.5891, 0.9016], ["O", 0.3891, 0.3782, 0.392], ["O", 0.6363, 0.8843, 0.6408], ["O", 0.9308, 0.2611, 0.9588], ["O", 0.7086, 0.0207, 0.9634], ["O", 0.2343, 0.2448, 0.4248], ["O", 0.5346, 0.5276, 0.6705], ["O", 0.2285, 0.3826, 0.7714], ["La", 0.9627, 0.7133, 0.8352], ["Ca", 0.7289, 0.2103, 0.9359], ["Ca", 0.4701, 0.9941, 0.9383], ["O", 0.8399, 0.5645, 0.4989], ["O", 0.7428, 0.1703, 0.7091], ["O", 0.8734, 0.0512, 0.6344], ["O", 0.0208, 0.3295, 0.6528], ["O", 0.7522, 0.7875, 0.8808], ["Ca", 0.7616, 0.4504, 0.7976], ["O", 0.4337, 0.1835, 0.4884], ["Ca", 0.4064, 0.3458, 0.7398], ["O", 0.4944, 0.1461, 0.6158], ["O", 0.527, 0.4388, 0.5772], ["La", 0.7433, 0.3839, 0.7013], ["Ca", 0.8414, 0.8306, 0.6502], ["O", 0.822, 0.2478, 0.8011], ["Ca", 0.3328, 0.4013, 0.9133], ["O", 0.6479, 0.3642, 0.4923], ["O", 0.8284, 0.6109, 0.6651], ["O", 0.0312, 0.7828, 0.6144], ["Ca", 0.026, 0.2633, 0.439], ["Ca", 0.5125, 0.8842, 0.533], ["Ca", 0.3152, 0.5534, 0.6653], ["O", 0.0827, 0.1583, 0.735], ["O", 0.4305, 0.8817, 0.883], ["O", 0.1499, 0.6589, 0.5335], ["O", 0.695, 0.2692, 0.4185], ["O", 0.9088, 0.9096, 0.8055], ["O", 0.2681, 0.989, 0.953], ["Ca", 0.0123, 0.5422, 0.6353], ["Ca", 0.6376, 0.5254, 0.5291], ["O", 0.7604, 0.0701, 0.8885], ["Ca", 0.2132, 0.8579, 0.5196], ["O", 0.931, 0.5846, 0.8958], ["O", 0.6069, 0.4013, 0.7541], ["O", 0.8866, 0.8815, 0.3998], ["O", 0.4591, 0.8079, 0.9682], ["Ca", 0.7737, 0.7498, 0.4819], ["O", 0.3315, 0.883, 0.5693], ["La", 0.9384, 0.3904, 0.8645], ["La", 0.0073, 0.5148, 0.9493], ["O", 0.3543, 0.5162, 0.4903], ["O", 0.2228, 0.5144, 0.6111], ["O", 0.5705, 0.8066, 0.7314], ["O", 0.0248, 0.7356, 0.9603], ["O", 0.8697, 0.8789, 0.9916], ["O", 0.2951, 0.2763, 0.5651], ["O", 0.3109, 0.3305, 0.68], ["O", 0.1111, 0.1272, 0.9845], ["Ca", 0.9792, 0.9835, 0.4673], ["O", 0.7693, 0.6567, 0.7742], ["O", 0.7455, 0.698, 0.422], ["O", 0.617, 0.9829, 0.7966], ["La", 0.3304, 0.0456, 0.4521], ["O", 0.0405, 0.4972, 0.4204], ["O", 0.5263, 0.2103, 0.9569], ["O", 0.0731, 0.3673, 0.4938], ["O", 0.4269, 0.1474, 0.7513], ["Ca", 0.6487, 0.1735, 0.7678], ["La", 0.132, 0.1665, 0.9069], ["Ca", 0.7371, 0.4786, 0.4412], ["O", 0.6382, 0.0575, 0.5311], ["O", 0.2485, 0.9954, 0.8062], ["Ca", 0.2026, 0.2742, 0.624], ["Ca", 0.2668, 0.1173, 0.7048], ["Ca", 0.227, 0.9183, 0.8624], ["La", 0.0823, 0.9433, 0.7661], ["Ca", 0.8416, 0.0441, 0.5392], ["O", 0.993, 0.1656, 0.567], ["O", 0.1151, 0.3809, 0.9114], ["O", 0.8778, 0.3725, 0.3909], ["O", 0.3806, 0.8718, 0.4856], ["Ca", 0.0111, 0.3033, 0.7798], ["O", 0.7726, 0.4778, 0.9569], ["Ca", 0.208, 0.5872, 0.7927], ["O", 0.8766, 0.1543, 0.4847], ["O", 0.8648, 0.4823, 0.5803], ["Ca", 0.3193, 0.477, 0.556]]}, "structure_after_r2scan": {"lattice_angstrom": [[10.88, 0.0, 0.0], [0.0, 10.88, 0.0], [0.0, 0.0, 35.75]], "sites_fractional": [["Si", 0.9771, 0.9857, 0.3793], ["Si", 0.2759, 0.2735, 0.3811], ["Si", 0.9868, 0.4736, 0.3776], ["Si", 0.2722, 0.7681, 0.3854], ["Si", 0.4919, 0.9772, 0.3828], ["Si", 0.7579, 0.2768, 0.3782], ["Si", 0.484, 0.4873, 0.3802], ["Si", 0.7838, 0.7662, 0.3838], ["Si", 0.1297, 0.369, 0.341], ["Si", 0.3808, 0.1217, 0.3449], ["Si", 0.1271, 0.8745, 0.3457], ["Si", 0.3736, 0.6299, 0.3442], ["Si", 0.624, 0.3846, 0.3401], ["Si", 0.8647, 0.1235, 0.3427], ["Si", 0.6325, 0.8681, 0.3455], ["Si", 0.8838, 0.6279, 0.3432], ["Si", 0.998, 0.2453, 0.3045], ["Si", 0.2502, 0.0013, 0.3059], ["Si", 0.0063, 0.7521, 0.3047], ["Si", 0.251, 0.5028, 0.3046], ["Si", 0.5002, 0.2493, 0.3047], ["Si", 0.745, 0.9975, 0.3045], ["Si", 0.5027, 0.7496, 0.3055], ["Si", 0.7538, 0.507, 0.3039], ["Si", 0.125, 0.125, 0.2663], ["Si", 0.375, 0.375, 0.2663], ["Si", 0.125, 0.625, 0.2663], ["Si", 0.375, 0.875, 0.2663], ["Si", 0.625, 0.125, 0.2663], ["Si", 0.875, 0.375, 0.2663], ["Si", 0.625, 0.625, 0.2663], ["Si", 0.875, 0.875, 0.2663], ["Si", 0.0, 0.0, 0.2282], ["Si", 0.25, 0.25, 0.2282], ["Si", 0.0, 0.5, 0.2282], ["Si", 0.25, 0.75, 0.2282], ["Si", 0.5, 0.0, 0.2282], ["Si", 0.75, 0.25, 0.2282], ["Si", 0.5, 0.5, 0.2282], ["Si", 0.75, 0.75, 0.2282], ["Si", 0.125, 0.375, 0.1902], ["Si", 0.375, 0.125, 0.1902], ["Si", 0.125, 0.875, 0.1902], ["Si", 0.375, 0.625, 0.1902], ["Si", 0.625, 0.375, 0.1902], ["Si", 0.875, 0.125, 0.1902], ["Si", 0.625, 0.875, 0.1902], ["Si", 0.875, 0.625, 0.1902], ["Si", 0.0, 0.25, 0.1522], ["Si", 0.25, 0.0, 0.1522], ["Si", 0.0, 0.75, 0.1522], ["Si", 0.25, 0.5, 0.1522], ["Si", 0.5, 0.25, 0.1522], ["Si", 0.75, 0.0, 0.1522], ["Si", 0.5, 0.75, 0.1522], ["Si", 0.75, 0.5, 0.1522], ["Si", 0.125, 0.125, 0.1141], ["Si", 0.375, 0.375, 0.1141], ["Si", 0.125, 0.625, 0.1141], ["Si", 0.375, 0.875, 0.1141], ["Si", 0.625, 0.125, 0.1141], ["Si", 0.875, 0.375, 0.1141], ["Si", 0.625, 0.625, 0.1141], ["Si", 0.875, 0.875, 0.1141], ["Si", 0.0011, 0.0, 0.0767], ["Si", 0.247, 0.2508, 0.0745], ["Si", 1.0, 0.4991, 0.0743], ["Si", 0.2507, 0.7502, 0.0749], ["Si", 0.4949, 0.0035, 0.0755], ["Si", 0.7463, 0.2538, 0.0751], ["Si", 0.5018, 0.498, 0.0763], ["Si", 0.7534, 0.7462, 0.0773], ["Si", 0.1204, 0.3733, 0.034], ["Si", 0.3689, 0.1252, 0.0349], ["Si", 0.1269, 0.8797, 0.0369], ["Si", 0.3801, 0.6231, 0.0382], ["Si", 0.6197, 0.3754, 0.0349], ["Si", 0.8714, 0.1236, 0.0397], ["Si", 0.6236, 0.8709, 0.0423], ["Si", 0.8726, 0.623, 0.0361], ["Si", 0.0031, 0.223, 0.9976], ["Si", 0.2223, 0.0223, 0.9954], ["Si", 0.9793, 0.7775, 0.0014], ["Si", 0.2757, 0.4832, 0.9996], ["Si", 0.4743, 0.2679, 0.9963], ["Si", 0.7597, 0.9781, 0.0051], ["Si", 0.5256, 0.7343, 0.0023], ["Si", 0.7232, 0.5212, 0.9967], ["La", 0.8593, 0.9032, 0.919], ["La", 0.4083, 0.9302, 0.7666], ["O", 0.105, 0.5971, 0.6903], ["La", 0.9209, 0.6448, 0.7292], ["Ca", 0.0944, 0.3811, 0.7068], ["O", 0.0323, 0.0618, 0.4141], ["O", 0.2375, 0.9272, 0.7247], ["Ca", 0.4334, 0.6891, 0.4621], ["O", 0.0566, 0.7279, 0.7732], ["O", 0.6852, 0.3236, 0.6413], ["O", 0.2383, 0.7091, 0.4257], ["O", 0.4306, 0.5789, 0.8997], ["Ca", 0.2075, 0.7258, 0.5957], ["O", 0.3165, 0.7684, 0.6496], ["O", 0.1454, 0.0357, 0.4918], ["Ca", 0.9135, 0.0932, 0.6956], ["Ca", 0.6807, 0.5252, 0.6227], ["Ca", 0.8707, 0.3619, 0.518], ["Ca", 0.3944, 0.6925, 0.8497], ["O", 0.295, 0.214, 0.8806], ["O", 0.9305, 0.8774, 0.7076], ["Ca", 0.134, 0.2066, 0.5271], ["Ca", 0.8669, 0.2734, 0.6121], ["O", 0.5835, 0.7086, 0.5087], ["O", 0.3783, 0.8773, 0.3951], ["O", 0.9078, 0.4268, 0.7338], ["Ca", 0.5162, 0.7567, 0.6718], ["O", 0.5293, 0.528, 0.422], ["Ca", 0.3257, 0.7225, 0.9326], ["Ca", 0.4747, 0.3465, 0.6378], ["La", 0.1332, 0.5572, 0.4746], ["Ca", 0.5467, 0.621, 0.7514], ["O", 0.7211, 0.4599, 0.86], ["Ca", 0.3645, 0.973, 0.6231], ["O", 0.9661, 0.5076, 0.8144], ["O", 0.1837, 0.0637, 0.6442], ["O", 0.2316, 0.5516, 0.9615], ["Ca", 0.6124, 0.9399, 0.8588], ["O", 0.3903, 0.6657, 0.7882], ["O", 0.5351, 0.033, 0.4225], ["O", 0.3698, 0.3734, 0.9828], ["Ca", 0.1428, 0.8177, 0.681], ["Ca", 0.9321, 0.6741, 0.5489], ["Ca", 0.8782, 0.0887, 0.8383], ["Ca", 0.651, 0.0889, 0.6497], ["Ca", 0.7295, 0.8653, 0.7645], ["Ca", 0.647, 0.1573, 0.4698], ["O", 0.1805, 0.7198, 0.8503], ["O", 0.8922, 0.8609, 0.5157], ["La", 0.4868, 0.2213, 0.552], ["O", 0.626, 0.6333, 0.9853], ["Ca", 0.0312, 0.0073, 0.607], ["O", 0.0244, 0.9795, 0.8865], ["Ca", 0.4341, 0.3692, 0.4596], ["Ca", 0.2458, 0.207, 0.8174], ["O", 0.0476, 0.2188, 0.8412], ["Ca", 0.6771, 0.5935, 0.9027], ["O", 0.384, 0.3767, 0.3912], ["O", 0.6239, 0.8854, 0.6394], ["O", 0.9349, 0.2554, 0.9584], ["O", 0.7048, 0.0197, 0.9649], ["O", 0.2289, 0.2396, 0.4229], ["O", 0.5163, 0.5365, 0.6726], ["O", 0.2097, 0.3816, 0.7713], ["La", 0.9582, 0.7152, 0.8371], ["Ca", 0.7276, 0.2103, 0.939], ["Ca", 0.4715, 0.9967, 0.9405], ["O", 0.8336, 0.5641, 0.4966], ["O", 0.7237, 0.1659, 0.7107], ["O", 0.8558, 0.057, 0.6352], ["O", 0.0061, 0.3418, 0.6504], ["O", 0.738, 0.7912, 0.8821], ["Ca", 0.7421, 0.458, 0.798], ["O", 0.4206, 0.1858, 0.4881], ["Ca", 0.3884, 0.3475, 0.7402], ["O", 0.4779, 0.1495, 0.616], ["O", 0.5116, 0.4403, 0.5781], ["La", 0.727, 0.3796, 0.7032], ["Ca", 0.8258, 0.8305, 0.6499], ["O", 0.8055, 0.253, 0.8025], ["Ca", 0.325, 0.4081, 0.9126], ["O", 0.6357, 0.3643, 0.4938], ["O", 0.815, 0.6161, 0.6646], ["O", 0.0124, 0.7866, 0.6133], ["Ca", 0.0229, 0.2639, 0.4377], ["Ca", 0.5004, 0.8818, 0.5343], ["Ca", 0.2974, 0.5581, 0.6654], ["O", 0.0623, 0.1595, 0.7346], ["O", 0.4206, 0.8773, 0.8841], ["O", 0.1319, 0.6651, 0.5338], ["O", 0.6949, 0.2692, 0.4188], ["O", 0.8927, 0.9116, 0.8055], ["O", 0.27, 0.981, 0.9544], ["Ca", 0.9962, 0.5493, 0.6352], ["Ca", 0.6393, 0.5243, 0.5326], ["O", 0.7511, 0.0732, 0.8899], ["Ca", 0.2005, 0.8605, 0.5195], ["O", 0.9252, 0.5926, 0.8946], ["O", 0.5892, 0.3987, 0.7543], ["O", 0.8809, 0.879, 0.3982], ["O", 0.4706, 0.8081, 0.9673], ["Ca", 0.7594, 0.7491, 0.4808], ["O", 0.3166, 0.8863, 0.5693], ["La", 0.9192, 0.396, 0.8645], ["La", 0.0045, 0.5224, 0.9478], ["O", 0.3352, 0.5181, 0.4899], ["O", 0.2094, 0.5193, 0.6106], ["O", 0.5512, 0.8157, 0.7305], ["O", 0.0235, 0.7395, 0.96], ["O", 0.869, 0.8794, 0.9919], ["O", 0.2801, 0.2804, 0.5648], ["O", 0.2932, 0.3349, 0.6799], ["O", 0.1148, 0.1269, 0.9846], ["Ca", 0.9645, 0.9872, 0.4683], ["O", 0.7451, 0.655, 0.7698], ["O", 0.7396, 0.695, 0.4209], ["O", 0.6004, 0.9854, 0.7979], ["La", 0.32, 0.0445, 0.4525], ["O", 0.0397, 0.4932, 0.4191], ["O", 0.5248, 0.2095, 0.9576], ["O", 0.0603, 0.3649, 0.4928], ["O", 0.4114, 0.1484, 0.7503], ["Ca", 0.6329, 0.1766, 0.7701], ["La", 0.1188, 0.1729, 0.9071], ["Ca", 0.7272, 0.4782, 0.4419], ["O", 0.621, 0.059, 0.5321], ["O", 0.2355, 0.9985, 0.8075], ["Ca", 0.1861, 0.2818, 0.6233], ["Ca", 0.2453, 0.1223, 0.7045], ["Ca", 0.2188, 0.9187, 0.8641], ["La", 0.0695, 0.9445, 0.7674], ["Ca", 0.8227, 0.0451, 0.5399], ["O", 0.9748, 0.1712, 0.5671], ["O", 0.1061, 0.3882, 0.9096], ["O", 0.8762, 0.3712, 0.3893], ["O", 0.3696, 0.8708, 0.4864], ["Ca", 0.995, 0.3058, 0.7802], ["O", 0.7711, 0.471, 0.9566], ["Ca", 0.1949, 0.587, 0.7919], ["O", 0.8608, 0.1548, 0.4861], ["O", 0.8322, 0.4899, 0.5779], ["Ca", 0.3083, 0.4814, 0.5558]]}, "definitions": "The barrier for holes is the channel's valence edge less the insulator's, and that for electrons is the insulator's conduction edge less the channel's. By our own rule, the glass's valence edge passes over one filled level for every 20 anions, which in oxides usually puts it 0.2 to 0.7 eV under the highest, and with nitrogen can put it further. Its conduction edge passes over up to as many empty levels that are spread over fewer than ten atoms.", "run_times": ["r²SCAN and HSE06 on the channel's crystal in our DFT code (8 atoms): 26 s on 16 vCPUs (Intel Xeon).", "melt, quench and vibrations of the glass with PET-MAD, 6 runs (105 atoms): 1,251 to 3,013 s each on 4 vCPUs (AMD EPYC, Intel Xeon).", "r²SCAN relaxation of the glass in our DFT code, 6 runs (105 atoms): 116 to 1,186 s each on 16 vCPUs (AMD EPYC, Intel Xeon).", "levels of the glass in our DFT code, once with HSE06 and twice with dielectric-dependent PBE0, 6 runs (105 atoms): 296 to 961 s each on 16 vCPUs (AMD EPYC, Intel Xeon).", "melt and quench of the insulator on the channel with PET-MAD, 10 runs (230 atoms): 523 to 1,324 s each on 16 vCPUs (AMD EPYC, Intel Xeon).", "r²SCAN relaxation of the stack in our DFT code, 10 runs (230 atoms): 202 to 426 s each on 16 vCPUs (AMD EPYC, Intel Xeon)."]}